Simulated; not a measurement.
{"formula": "Sr5P3", "space_group": "C2/m", "property": "orbital make-up of the electronic states", "method": {"name": "r²SCAN+rVV10, with Löwdin's projections of the states", "program": "our DFT code", "known_error": "In our tests on 61 crystals, our DFT code and VASP agreed within 0.05 eV on a centre and 1 point on a share nine times in ten, but another choice of orbitals often changes a share by 10 to 60% of itself, and typically moves a centre by 0.1 eV, or by 0.3 for an early metal's d and 0.7 for a metal's p."}, "notes": ["Our DFT code projects the states on free atoms' orbitals, made orthogonal by Löwdin's method, and our own script averages over energy, so counts and shares are approximate.", "A shell's centre is the mean energy of the middle 80% of its filled states, over all its element's atoms, and its marks are the means around their 10% and 90% points. Its count includes its share of the bonds, so a formally empty shell has one too.", "Energies are from the valence-band top, and states are counted down to −17 eV. A shell may have gaps between its marks, so its centre is a mean and needn't be a level. Weight in a distant band can pull a mark far out, and the centre too.", "The shares of the highest filled and the lowest empty state are means over any states that are degenerate with them. Those within 0.3 eV can differ, since a flatter band nearby can outweigh that state.", "The rest of the states lies in shells that aren't named, such as most elements' outer s, or in no orbital, as between the atoms. Most metals' empty p shells aren't projected on, so their neighbours' counts and shares take in part of that weight.", "The empty d shell of Sr is projected on for the shares, and not for the counts.", "The d shell of Sr is wide enough to take in part of the neighbours' states, so its weight in the filled states can be too high.", "The remaining notes are on the crystal's structure and ground state.", "r²SCAN+rVV10 can choose the wrong magnetic order, or give one to a crystal that really has none."], "caution": "The crystal's structure or ground state is in some doubt; see the notes after the results.", "structure": {"cell": {"a": 7.425, "b": 16.295, "c": 8.342, "beta": 104.43}, "sites": [["Sr", "4i", 0.2227, 0, 0.4744], ["Sr", "8j", 0.1929, 0.3078, 0.7115], ["Sr", "8j", 0.2408, 0.1081, 0.8912], ["P", "4g", 0, 0.2467, 0], ["P", "4h", 0, 0.1611, 0.5], ["P", "4i", 0.4508, 0, 0.2242]], "relaxed_in": "r²SCAN+rVV10", "starting_structure": "a calculated one from the Alexandria database"}, "values": {"filled_shells": {"P 3p": {"electrons_per_atom": 4.9, "centre_eV": -2.45, "lower_mark_eV": -3.4, "upper_mark_eV": -1.7}}, "shares_within_0.3_eV_of_the_valence_band_top_percent": {"Sr 4d": 61, "P 3p": 17, "the rest": 22}, "shares_within_0.3_eV_of_the_conduction_band_bottom_percent": {"Sr 4d": 79, "P 3p": 6, "the rest": 15}, "shares_of_the_highest_filled_state_percent": {"Sr 4d": 64, "P 3p": 15, "the rest": 21}, "shares_of_the_lowest_empty_state_percent": {"Sr 4d": 78, "P 3p": 2, "the rest": 21}}, "ground_state": {"method": "r²SCAN+rVV10", "program": "our DFT code", "energy_above_hull_meV_per_atom": 90, "magnetic_order": "antiferromagnetic"}, "notes_on_the_results": {"notes": ["The remaining notes are on the crystal's structure and ground state.", "The crystal lies 90 meV per atom above another structure of this formula, one built by analogy with a form of Sr₅As₃, in space group P6_3/mcm.", "Each spin is spread over several atoms or lies between them. The spin density's absolute value adds up to 0.76 μB per formula unit, and the moments within atomic spheres, without their signs, to 0.15. The state that counts as parallel spins has a net moment of 0.97 μB per formula unit.", "In its magnetic order, a distortion shifts atoms by up to 0.01 Å, which is averaged out in the structure that is given."]}, "run_times": {"this_property": ["Our DFT code, r²SCAN+rVV10 single point with density of states, 2 runs (32 atoms, 48 k-points, 210-point k-mesh for the density of states, spin-polarised): 14 to 16 min each on 16 vCPUs (Intel Xeon).", "Of these, the runs added for the analysis of the shells (methods run: r²SCAN+rVV10) used 3.7 vCPU-hours.", "A calculation may also rest on runs that weren't added for it."]}}